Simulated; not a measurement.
{"formula": "ScZr2Rh3", "space_group": "P4/mmm", "property": "electric field gradients and quadrupole couplings", "method": {"name": "r²SCAN", "program": "dft", "known_error": "In our tests on 74 crystals, 83 quadrupole couplings of various elements lay typically 10% from the measured ones, and within 25% four times in five, though small ones can be far off."}, "notes": ["The gradients are for atoms at rest. Vzz is the tensor's principal value of largest size. A coupling is the size of eQVzz/h, for the isotope's tabulated quadrupole moment Q (Stone, IAEA, INDC(NDS)-0833, 2021). A site's number counts its element's sites in the structure's order."], "caution": "Some of these results are doubtful; see the notes after them.", "structure": {"cell": {"a": 3.226, "c": 9.99}, "sites": [["Sc", "1a", 0, 0, 0], ["Zr", "2g", 0, 0, 0.3306], ["Rh", "1d", 0.5, 0.5, 0.5], ["Rh", "2h", 0.5, 0.5, 0.1659]], "relaxed_in": "r²SCAN", "starting_structure": "a calculated one from the Alexandria database"}, "values": {"sites": {"Sc": {"Vzz_1e21_V_per_m2": -0.64, "asymmetry": 0.0, "Vzz_axis": "along c", "isotope": "45Sc", "quadrupole_coupling_size_MHz": 3.41, "highest_NQR_line_MHz": 0.731}, "Zr": {"Vzz_1e21_V_per_m2": -0.95, "asymmetry": 0.0, "isotope": "91Zr", "quadrupole_coupling_size_MHz": 4.06, "highest_NQR_line_MHz": 1.22}, "Rh1": {"Vzz_1e21_V_per_m2": null}, "Rh2": {"Vzz_1e21_V_per_m2": 1.2, "asymmetry": 0.0}}}, "ground_state": {"method": "r²SCAN", "program": "dft", "energy_above_hull_meV_per_atom": 50, "magnetic_order": "none"}, "notes_on_the_results": {"notes": ["In 10²¹ V/m², Vzz comes out as +0.24 (asymmetry 0.00) at Rh1. That isn't given as a value, since it changes much with the k-points.", "At Zr and Rh2, a coarser mesh of k-points may change the gradient by up to a quarter, or by 0.04 × 10²¹ V/m² where it is small."]}, "run_times": {"this_property": ["r²SCAN single point with electric field gradients (6 atoms, 3,888 k-points): 13 s on 16 vCPUs (AMD EPYC).", "r²SCAN single point with electric field gradients (6 atoms, 1,800 k-points): 18 s on 4 vCPUs (AMD EPYC).", "Together these used 4.7 vCPU-minutes."]}}